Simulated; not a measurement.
{"material": "amorphous Si₀.₇Zn₀.₃O₁.₇ on monolayer WS₂", "family": "amorphous insulators on monolayer channels", "design": {"channel": "WS2", "host": "Si", "guest": "Zn", "share": 0.3, "nitrogen": 0}, "what": "one periodic stack of amorphous Si₀.₇Zn₀.₃O₁.₇ and monolayer WS₂, with two interfaces", "formula": "W12Zn15H8O89S24Si35", "method": "A stack is periodic, with one perfect trigonal prismatic sheet of 12 formula units between the two faces of a film of the insulator. The film was melted and quenched alone by the learned potential PET-MAD, with every mass set to 25 u, and four hydrogens on each face, which extra anions balance (two H₂O in an oxide). Restraints kept it within 21 Å, the anions apart, and each hydrogen on an anion near its face. That potential, with D3's dispersion, laid the sheet on the film and set the stack's height. Then r²SCAN+rVV10 relaxed its atoms for up to about eight steps at Γ, and r²SCAN at one other k-point lined up the sheet and the film's middle by the potentials at their atoms. The insulator's edges are medians over 6 cells of the glass alone, which PET-MAD quenched and r²SCAN relaxed. They are from PBE0 with 1/ε∞ of exact exchange, in one snapshot of PET-MAD's zero-point and 300 K vibrations. The sheet is cut from the 2H crystal, as r²SCAN+rVV10 relaxes that. Its edges are the free sheet's in HSE06, each moved as spin–orbit coupling moves r²SCAN's. The code is our DFT code, but for the crystal, the spin–orbit shifts and the glass's ε∞, which are VASP's.", "check_against_measurements": {"summary": "This method failed its check, against 20 barriers for holes by photoemission on MoS₂ and WS₂ of one or more layers. A change of insulator was 1.31 eV off (root mean square), where 0.5 was allowed and predicting no change gives 1.28. The values were 1.0 eV off, and the worst, one each of TiO₂ and ZnO, 2.5 eV. Three changes of channel on silica were 0.95 eV off, against 0.57. Six conduction edges by internal photoemission were from 0.4 eV too low to 1.4 eV too high. These figures are from before hydrogen was tethered to the anions in the melt. The channel's gap, which the barrier for electrons subtracts, is unchecked, as are the density, the permittivity and the bonds.", "properties": {}}, "caveats": ["The barriers rest on the dipoles of the film's faces, which the potential and the assumed amount of hydrogen set, and the standard errors leave that out. The potential feels no long-range field, and nothing keeps a film unpolarised. So a stack's barriers are for the film's middle, between faces whose own can differ by 2 eV. An insulator that is grown on a sheet may meet it quite differently, and its screening of the sheet's gap isn't included.", "A stack has a gap if r²SCAN gives it over 0.3 eV at its one k-point. The others are averaged in, and the mean is unsound if they are the majority.", "By our own rule, a cell is partly crystallised if its cations' strongest Bragg peak is over half a perfect crystal's. Glassy ones have 0.15 to 0.4 of it, and some lie between.", "The hybrid's gaps of these glasses can miss those of real films by about 2 eV either way. Silica's is 9.9 eV against a measured 8.9 (Afanas'ev and Stesmans, 2000).", "The quick quench leaves defects in some films, such as molecules of water, or silicon with under four anions."], "against_photoemission": "This very pair wasn't compared. In the check's SiO₂ on monolayer WS₂, the barrier for holes is 0.97 eV above one group's measured value. In the check's SiO₂ on multilayer WS₂, the insulator's conduction edge over the channel's valence edge is 0.59 eV above one group's measured value, and the barrier for holes is 0.85 eV above one group's measured value. This design may miss by another amount.", "this_stack": {"electron_barrier_ev": 1.68, "hole_barrier_ev": 3.83, "r2scan_gap_at_one_k_point_ev": 2.463}, "mean_of_all_stacks": {"electron_barrier_ev": 1.746, "hole_barrier_ev": 3.765, "percent_with_a_gap": 100.0}, "partly_crystallised": false, "strongest_bragg_peak_of_the_cations": 0.202, "closest_pair_across_without_hydrogen": {"atoms": "S–O", "angstrom": 2.93}, "hydrogens_on_no_anion": 0, "oxygens_with_two_or_more_hydrogens": 1, "silicons_with_under_four_anions": 0, "quench_ps": 14.7, "structure_from_learned_potential": {"lattice_angstrom": [[10.97, 0.0, 0.0], [-5.485, 9.5, 0.0], [0.0, 0.0, 27.945]], "sites_fractional": [["W", 0.2072, 0.6867, 0.0614], ["S", 0.874, 0.3537, 0.0053], ["S", 0.874, 0.3534, 0.1173], ["W", 0.3746, 0.0203, 0.0616], ["S", 0.0405, 0.6876, 0.0057], ["S", 0.0401, 0.6859, 0.1174], ["W", 0.2078, 0.187, 0.062], ["S", 0.8763, 0.8554, 0.0071], ["S", 0.8736, 0.8535, 0.118], ["W", 0.3733, 0.5194, 0.061], ["S", 0.0416, 0.1864, 0.0059], ["S", 0.0411, 0.1883, 0.1174], ["W", 0.5414, 0.8545, 0.0603], ["S", 0.2069, 0.5205, 0.0054], ["S", 0.2073, 0.52, 0.1172], ["W", 0.5407, 0.3538, 0.0616], ["S", 0.2078, 0.0201, 0.0064], ["S", 0.2074, 0.0194, 0.118], ["W", 0.7086, 0.6867, 0.0613], ["S", 0.3734, 0.3527, 0.0056], ["S", 0.3741, 0.3546, 0.1175], ["W", 0.8746, 0.0209, 0.062], ["S", 0.5415, 0.6866, 0.0051], ["S", 0.5413, 0.6877, 0.1157], ["W", 0.7075, 0.1873, 0.0613], ["S", 0.3732, 0.8535, 0.0051], ["S", 0.3764, 0.8538, 0.1162], ["W", 0.8731, 0.5195, 0.0614], ["S", 0.5401, 0.1867, 0.0056], ["S", 0.5406, 0.187, 0.1177], ["W", 0.0409, 0.8534, 0.0622], ["S", 0.7073, 0.5203, 0.0053], ["S", 0.7075, 0.5207, 0.1175], ["W", 0.0402, 0.3536, 0.0612], ["S", 0.7093, 0.0212, 0.0052], ["S", 0.7064, 0.0199, 0.1171], ["Si", 0.89, 0.8022, 0.604], ["Zn", 0.915, 0.5412, 0.4727], ["Si", 0.6166, 0.6638, 0.3329], ["O", 0.8874, 0.3307, 0.3903], ["Si", 0.1447, 0.0044, 0.4726], ["Zn", 0.2747, 0.4764, 0.3911], ["Zn", 0.0181, 0.8318, 0.3165], ["Zn", 0.1777, 0.1938, 0.3745], ["O", 0.1625, 0.2424, 0.6438], ["O", 0.6116, 0.7044, 0.4937], ["O", 0.0883, 0.3282, 0.8136], ["O", 0.3209, 0.1108, 0.2314], ["Si", 0.0159, 0.4221, 0.5634], ["Si", 0.3656, 0.5822, 0.8664], ["Zn", 0.5705, 0.6211, 0.6461], ["O", 0.162, 0.5547, 0.3693], ["O", 0.5197, 0.1684, 0.685], ["O", 0.669, 0.6843, 0.8063], ["O", 0.9047, 0.4357, 0.5302], ["Zn", 0.1641, 0.7582, 0.4128], ["O", 0.6684, 0.8192, 0.3539], ["Si", 0.4397, 0.5709, 0.2451], ["O", 0.7558, 0.7344, 0.6391], ["O", 0.3759, 0.7332, 0.8697], ["O", 0.0082, 0.4959, 0.8559], ["O", 0.6389, 0.1231, 0.4021], ["O", 0.8306, 0.0157, 0.6644], ["O", 0.6843, 0.9377, 0.8129], ["O", 0.9554, 0.154, 0.7449], ["O", 0.5103, 0.5857, 0.8863], ["O", 0.5273, 0.3868, 0.2942], ["Si", 0.4212, 0.2198, 0.6609], ["Si", 0.6291, 0.3914, 0.5817], ["O", 0.4338, 0.6983, 0.2168], ["O", 0.4966, 0.3355, 0.6181], ["Si", 0.1253, 0.0749, 0.6461], ["O", 0.8309, 0.7816, 0.5492], ["O", 0.9241, 0.8754, 0.3675], ["O", 0.3469, 0.5786, 0.4549], ["Zn", 0.8968, 0.7517, 0.4197], ["Zn", 0.7435, 0.246, 0.5077], ["O", 0.7823, 0.7627, 0.9141], ["O", 0.0992, 0.2901, 0.4102], ["O", 0.4755, 0.621, 0.3009], ["O", 0.6074, 0.2538, 0.5536], ["Si", 0.8292, 0.9483, 0.3549], ["Si", 0.6176, 0.0368, 0.7999], ["O", 0.3112, 0.9267, 0.8898], ["O", 0.2002, 0.3831, 0.725], ["O", 0.7978, 0.632, 0.4715], ["O", 0.1972, 0.8964, 0.3542], ["O", 0.0552, 0.0137, 0.698], ["Si", 0.5087, 0.3687, 0.3557], ["Si", 0.7153, 0.2938, 0.4037], ["O", 0.1678, 0.4821, 0.5361], ["O", 0.6564, 0.3617, 0.3671], ["O", 0.5417, 0.8557, 0.4371], ["O", 0.4481, 0.9417, 0.8088], ["O", 0.9336, 0.4602, 0.3111], ["O", 0.2179, 0.4653, 0.8901], ["Si", 0.7642, 0.8525, 0.7988], ["O", 0.2387, 0.788, 0.2097], ["O", 0.3768, 0.3007, 0.6996], ["O", 0.78, 0.486, 0.2437], ["Si", 0.3098, 0.036, 0.3826], ["O", 0.0116, 0.9713, 0.6062], ["O", 0.959, 0.6033, 0.3933], ["O", 0.0157, 0.1803, 0.2287], ["O", 0.9897, 0.4124, 0.7456], ["O", 0.642, 0.0802, 0.7434], ["O", 0.2942, 0.4229, 0.2415], ["O", 0.131, 0.628, 0.4676], ["O", 0.39, 0.5349, 0.8127], ["O", 0.5607, 0.0586, 0.492], ["O", 0.0373, 0.508, 0.2237], ["O", 0.8727, 0.0255, 0.3038], ["O", 0.9549, 0.2577, 0.8978], ["Si", 0.9345, 0.2158, 0.42], ["Si", 0.9263, 0.5625, 0.6323], ["O", 0.0285, 0.5027, 0.6135], ["O", 0.1513, 0.1737, 0.3069], ["O", 0.2781, 0.0845, 0.6403], ["O", 0.0582, 0.9413, 0.9085], ["Si", 0.6707, 0.2087, 0.7079], ["O", 0.5955, 0.5492, 0.3723], ["Zn", 0.0951, 0.374, 0.2287], ["Si", 0.0597, 0.3171, 0.7568], ["Si", 0.0644, 0.3852, 0.8637], ["O", 0.9178, 0.5833, 0.7837], ["Si", 0.9096, 0.0148, 0.7117], ["O", 0.3868, 0.7397, 0.5164], ["O", 0.7897, 0.2599, 0.6689], ["Si", 0.018, 0.6335, 0.8307], ["O", 0.9002, 0.9021, 0.8333], ["Si", 0.4889, 0.7285, 0.4754], ["O", 0.8517, 0.0634, 0.3948], ["O", 0.0261, 0.7097, 0.2702], ["Si", 0.0153, 0.0835, 0.2711], ["O", 0.3839, 0.5178, 0.6547], ["Si", 0.3286, 0.8396, 0.8463], ["Zn", 0.647, 0.3166, 0.8157], ["O", 0.9783, 0.7189, 0.6117], ["O", 0.9607, 0.2533, 0.5732], ["Zn", 0.1682, 0.9125, 0.2319], ["Zn", 0.8776, 0.1815, 0.6346], ["Si", 0.5327, 0.9998, 0.4385], ["Zn", 0.4387, 0.1103, 0.5258], ["Si", 0.9466, 0.5435, 0.2611], ["O", 0.0243, 0.9445, 0.2565], ["O", 0.628, 0.5114, 0.547], ["Zn", 0.3195, 0.2639, 0.266], ["O", 0.8851, 0.2065, 0.4744], ["Si", 0.2418, 0.6021, 0.4957], ["O", 0.5575, 0.4128, 0.8271], ["O", 0.2572, 0.0502, 0.5145], ["Si", 0.918, 0.824, 0.8797], ["Zn", 0.984, 0.1487, 0.5226], ["Si", 0.8921, 0.4801, 0.7385], ["O", 0.076, 0.8426, 0.4547], ["O", 0.5659, 0.5451, 0.2229], ["O", 0.7677, 0.4626, 0.6139], ["O", 0.9274, 0.5685, 0.69], ["O", 0.18, 0.7462, 0.8178], ["O", 0.7244, 0.3534, 0.7431], ["O", 0.4131, 0.1769, 0.354], ["O", 0.3769, 0.9606, 0.4178], ["O", 0.7317, 0.6594, 0.2956], ["Si", 0.9977, 0.4986, 0.3643], ["Si", 0.5399, 0.5457, 0.8298], ["Si", 0.6595, 0.5169, 0.2626], ["O", 0.0269, 0.0463, 0.4828], ["O", 0.6866, 0.1783, 0.8318], ["O", 0.812, 0.8777, 0.744], ["O", 0.7325, 0.3585, 0.4553], ["Si", 0.7186, 0.6554, 0.5157], ["O", 0.9546, 0.702, 0.8668], ["O", 0.228, 0.0891, 0.4205], ["O", 0.3591, 0.3652, 0.3712], ["Si", 0.2831, 0.3692, 0.6799], ["H", 0.1676, 0.6869, 0.2141], ["H", 0.3281, 0.7935, 0.2169], ["H", 0.4768, 0.7165, 0.1853], ["H", 0.3933, 0.1367, 0.2076], ["H", 0.063, 0.0299, 0.9145], ["H", 0.8599, 0.2092, 0.8851], ["H", 0.2282, 0.9359, 0.8933], ["H", 0.6839, 0.7032, 0.9048]]}, "structure_after_r2scan": {"lattice_angstrom": [[10.97, 0.0, 0.0], [-5.485, 9.5, 0.0], [0.0, 0.0, 27.945]], "sites_fractional": [["W", 0.2557, 0.7331, 0.0596], ["S", 0.922, 0.3995, 0.0029], ["S", 0.922, 0.3988, 0.1152], ["W", 0.4226, 0.0662, 0.0596], ["S", 0.0888, 0.7333, 0.0033], ["S", 0.0874, 0.7317, 0.1154], ["W", 0.2559, 0.2328, 0.0599], ["S", 0.9226, 0.9005, 0.0048], ["S", 0.9229, 0.9, 0.1166], ["W", 0.4216, 0.5654, 0.0596], ["S", 0.0892, 0.2318, 0.0034], ["S", 0.09, 0.2348, 0.1158], ["W", 0.5895, 0.9005, 0.0595], ["S", 0.2563, 0.5672, 0.0033], ["S", 0.254, 0.5651, 0.1155], ["W", 0.5891, 0.3996, 0.0598], ["S", 0.2556, 0.0659, 0.0037], ["S", 0.2558, 0.0657, 0.116], ["W", 0.7567, 0.7329, 0.06], ["S", 0.4221, 0.3991, 0.0035], ["S", 0.4221, 0.3992, 0.1159], ["W", 0.9227, 0.0668, 0.0603], ["S", 0.5894, 0.7327, 0.0039], ["S", 0.5893, 0.7334, 0.1152], ["W", 0.7558, 0.2327, 0.0593], ["S", 0.4227, 0.8997, 0.0033], ["S", 0.423, 0.8998, 0.1156], ["W", 0.9217, 0.5655, 0.0593], ["S", 0.5887, 0.233, 0.0034], ["S", 0.5895, 0.2329, 0.1158], ["W", 0.0889, 0.8997, 0.06], ["S", 0.7553, 0.5663, 0.0035], ["S", 0.7563, 0.5657, 0.116], ["W", 0.0888, 0.3995, 0.059], ["S", 0.7567, 0.0661, 0.0034], ["S", 0.7556, 0.0669, 0.116], ["Si", 0.8743, 0.7907, 0.6041], ["Zn", 0.9005, 0.5279, 0.4725], ["Si", 0.6073, 0.6502, 0.3322], ["O", 0.8754, 0.3171, 0.3912], ["Si", 0.1317, 0.9931, 0.4731], ["Zn", 0.2627, 0.4618, 0.3915], ["Zn", 0.0068, 0.8185, 0.3172], ["Zn", 0.166, 0.181, 0.3743], ["O", 0.1469, 0.2314, 0.6435], ["O", 0.5959, 0.6904, 0.4943], ["O", 0.0739, 0.3203, 0.8132], ["O", 0.3166, 0.0896, 0.2381], ["Si", 0.0005, 0.41, 0.5639], ["Si", 0.3508, 0.5739, 0.8675], ["Zn", 0.5556, 0.6106, 0.6467], ["O", 0.1502, 0.5407, 0.3708], ["O", 0.5017, 0.1571, 0.6863], ["O", 0.6558, 0.6771, 0.8075], ["O", 0.8901, 0.4236, 0.5303], ["Zn", 0.1505, 0.747, 0.4135], ["O", 0.657, 0.8057, 0.3529], ["Si", 0.4356, 0.556, 0.2433], ["O", 0.7402, 0.7236, 0.6394], ["O", 0.3598, 0.7241, 0.8706], ["O", 0.9935, 0.4872, 0.8556], ["O", 0.627, 0.1092, 0.4027], ["O", 0.8155, 0.0053, 0.6637], ["O", 0.6713, 0.9303, 0.8138], ["O", 0.9403, 0.1442, 0.7444], ["O", 0.4965, 0.5799, 0.8877], ["O", 0.5208, 0.3741, 0.2945], ["Si", 0.4035, 0.2072, 0.6614], ["Si", 0.6127, 0.378, 0.5821], ["O", 0.4357, 0.6852, 0.2142], ["O", 0.479, 0.3206, 0.618], ["Si", 0.1081, 0.0635, 0.6462], ["O", 0.814, 0.7686, 0.5494], ["O", 0.9116, 0.8613, 0.3681], ["O", 0.3318, 0.5656, 0.4556], ["Zn", 0.8823, 0.7387, 0.4204], ["Zn", 0.7308, 0.233, 0.5085], ["O", 0.7799, 0.769, 0.9151], ["O", 0.0865, 0.2756, 0.4105], ["O", 0.4681, 0.6062, 0.2993], ["O", 0.5939, 0.2411, 0.5543], ["Si", 0.8178, 0.9349, 0.3548], ["Si", 0.6033, 0.0281, 0.8009], ["O", 0.2989, 0.921, 0.8897], ["O", 0.1834, 0.3735, 0.7244], ["O", 0.7823, 0.6179, 0.4719], ["O", 0.1855, 0.884, 0.3555], ["O", 0.0376, 0.0019, 0.698], ["Si", 0.4985, 0.356, 0.3557], ["Si", 0.7033, 0.2799, 0.4043], ["O", 0.153, 0.4699, 0.5368], ["O", 0.6459, 0.349, 0.3677], ["O", 0.5277, 0.8421, 0.4376], ["O", 0.4343, 0.9331, 0.8095], ["O", 0.9242, 0.4453, 0.3121], ["O", 0.2023, 0.4551, 0.8903], ["Si", 0.7503, 0.8448, 0.7992], ["O", 0.2396, 0.7736, 0.2103], ["O", 0.3596, 0.2894, 0.6997], ["O", 0.7764, 0.4741, 0.2446], ["Si", 0.2985, 0.0244, 0.3836], ["O", 0.9956, 0.9599, 0.6059], ["O", 0.9463, 0.5895, 0.3943], ["O", 0.0089, 0.1642, 0.228], ["O", 0.9715, 0.401, 0.7452], ["O", 0.6277, 0.0719, 0.7443], ["O", 0.2895, 0.4083, 0.2399], ["O", 0.1173, 0.617, 0.4683], ["O", 0.3767, 0.5276, 0.8137], ["O", 0.5494, 0.0456, 0.493], ["O", 0.0345, 0.4948, 0.2253], ["O", 0.8647, 0.0125, 0.3039], ["O", 0.9386, 0.2478, 0.897], ["Si", 0.9217, 0.201, 0.4204], ["Si", 0.9097, 0.5511, 0.6327], ["O", 0.0117, 0.4908, 0.6139], ["O", 0.142, 0.1641, 0.3069], ["O", 0.2604, 0.0717, 0.6409], ["O", 0.0567, 0.9408, 0.9049], ["Si", 0.6538, 0.1993, 0.709], ["O", 0.585, 0.5366, 0.3723], ["Zn", 0.0885, 0.3577, 0.2281], ["Si", 0.0433, 0.3075, 0.7566], ["Si", 0.0494, 0.3763, 0.8637], ["O", 0.9039, 0.5758, 0.7837], ["Si", 0.8926, 0.0042, 0.7116], ["O", 0.3723, 0.7279, 0.5168], ["O", 0.7706, 0.2489, 0.6692], ["Si", 0.0039, 0.6256, 0.8309], ["O", 0.8899, 0.896, 0.8319], ["Si", 0.4736, 0.715, 0.4759], ["O", 0.8381, 0.0484, 0.3952], ["O", 0.023, 0.6964, 0.2724], ["Si", 0.0075, 0.0692, 0.2711], ["O", 0.3693, 0.5064, 0.6544], ["Si", 0.314, 0.8312, 0.8469], ["Zn", 0.6299, 0.3066, 0.8178], ["O", 0.9622, 0.7073, 0.6116], ["O", 0.9447, 0.2412, 0.5735], ["Zn", 0.1656, 0.8916, 0.2362], ["Zn", 0.8596, 0.1721, 0.6352], ["Si", 0.5204, 0.9871, 0.4394], ["Zn", 0.4263, 0.0975, 0.5264], ["Si", 0.9423, 0.53, 0.2619], ["O", 0.0214, 0.9319, 0.2581], ["O", 0.6117, 0.4974, 0.5471], ["Zn", 0.3108, 0.2485, 0.2658], ["O", 0.8723, 0.1933, 0.4747], ["Si", 0.2272, 0.59, 0.4964], ["O", 0.5452, 0.4068, 0.8287], ["O", 0.2454, 0.0384, 0.5147], ["Si", 0.9112, 0.8223, 0.879], ["Zn", 0.9721, 0.1384, 0.5236], ["Si", 0.8751, 0.4705, 0.7392], ["O", 0.0614, 0.8309, 0.4555], ["O", 0.5634, 0.5311, 0.2227], ["O", 0.7511, 0.4509, 0.6144], ["O", 0.9101, 0.5581, 0.6903], ["O", 0.1661, 0.7378, 0.818], ["O", 0.7073, 0.3443, 0.7437], ["O", 0.4027, 0.1652, 0.355], ["O", 0.3648, 0.9498, 0.4195], ["O", 0.7253, 0.6465, 0.2962], ["Si", 0.9863, 0.4851, 0.3653], ["Si", 0.5266, 0.5395, 0.8316], ["Si", 0.6549, 0.5039, 0.263], ["O", 0.0158, 0.0376, 0.4834], ["O", 0.6721, 0.1701, 0.8327], ["O", 0.7932, 0.8679, 0.7438], ["O", 0.7181, 0.344, 0.4559], ["Si", 0.7029, 0.6412, 0.5161], ["O", 0.9415, 0.6955, 0.8668], ["O", 0.2156, 0.0772, 0.4211], ["O", 0.3487, 0.3532, 0.3714], ["Si", 0.2664, 0.358, 0.6796], ["H", 0.1694, 0.672, 0.214], ["H", 0.3308, 0.7799, 0.2148], ["H", 0.4906, 0.7119, 0.1848], ["H", 0.4044, 0.1121, 0.2233], ["H", 0.0704, 0.0345, 0.9068], ["H", 0.8429, 0.2034, 0.8849], ["H", 0.216, 0.9304, 0.8939], ["H", 0.6813, 0.7071, 0.9069]]}, "definitions": "The barrier for holes is the channel's valence edge less the insulator's, and that for electrons is the insulator's conduction edge less the channel's. By our own rule, the glass's valence edge passes over one filled level for every 20 anions, which in oxides usually puts it 0.2 to 0.7 eV under the highest, and with nitrogen can put it further. Its conduction edge passes over up to as many empty levels that are spread over fewer than ten atoms.", "run_times": ["r²SCAN and HSE06 on the channel in our DFT code, 2 runs (3 to 12 atoms): 22 to 28 s each on 16 vCPUs (AMD EPYC, Intel Xeon).", "melt, quench and vibrations of the glass with PET-MAD, 6 runs (119 atoms): 2,493 to 3,565 s each on 4 vCPUs (AMD EPYC).", "r²SCAN relaxation of the glass in our DFT code, 6 runs (119 atoms): 314 to 859 s each on 16 vCPUs (AMD EPYC).", "levels of the glass in our DFT code, once with HSE06 and twice with dielectric-dependent PBE0, 6 runs (119 atoms): 268 to 503 s each on 16 vCPUs (AMD EPYC, Intel Xeon).", "melt and quench of the film with PET-MAD, 16 runs (147 atoms): 1,758 to 3,210 s each on 4 vCPUs (AMD EPYC).", "relaxation of the sheet on the film with PET-MAD and D3, 16 runs (183 atoms): 460 to 771 s each on 4 vCPUs (AMD EPYC).", "r²SCAN+rVV10 relaxation of the stack in our DFT code, 16 runs (183 atoms): 66 to 204 s each on 16 vCPUs (AMD EPYC, Intel Xeon)."]}